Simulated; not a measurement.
{"formula": "CaZr2Ni9", "space_group": "R-3m", "property": "electric field gradients and quadrupole couplings", "method": {"name": "r²SCAN", "program": "our DFT code", "known_error": "In our tests on 74 crystals, none a known magnet or with a U, 83 quadrupole couplings lay typically 10% from the measured ones, but small ones can be far off, and in four salts with nearly degenerate d orbitals Fe's Mössbauer splittings were mostly 1.6 to 3 times too large."}, "notes": ["The gradients are for atoms at rest. Vzz is the tensor's principal value of largest size. A coupling is the size of eQVzz/h, for the isotope's tabulated quadrupole moment Q (Stone, IAEA, INDC(NDS)-0833, 2021). A site's number counts its element's sites in the structure's order.", "The gradients are those of the magnetic state, whose order, uneven filling of the orbitals or slight distortion can give a site a gradient or an asymmetry that the structure's symmetry forbids. Where it makes a site's atoms differ, the largest is given. An NQR line leaves out the hyperfine field of that order, which would split it."], "caution": "Some of these results are doubtful; see the notes after them.", "values": {"sites": {"Ca": {"Vzz_1e21_V_per_m2": 2.32, "asymmetry": 0.0, "Vzz_axis": "along c", "isotope": "43Ca", "quadrupole_coupling_size_MHz": 2.29, "highest_NQR_line_MHz": 0.49}, "Zr": {"Vzz_1e21_V_per_m2": 2.95, "asymmetry": 0.0, "isotope": "91Zr", "quadrupole_coupling_size_MHz": 12.6, "highest_NQR_line_MHz": 3.77}, "Ni1": {"Vzz_1e21_V_per_m2": -1.79, "asymmetry": 0.0, "isotope": "61Ni", "quadrupole_coupling_size_MHz": 7.01, "highest_NQR_line_MHz": 3.5}, "Ni2": {"Vzz_1e21_V_per_m2": 0.76, "asymmetry": 0.0, "isotope": "61Ni", "quadrupole_coupling_size_MHz": 2.96, "highest_NQR_line_MHz": 1.48}, "Ni3": {"Vzz_1e21_V_per_m2": -3.39, "asymmetry": 0.43, "isotope": "61Ni", "quadrupole_coupling_size_MHz": 13.3, "highest_NQR_line_MHz": 6.83}}}, "structure": {"cell": {"a": 4.865, "c": 23.535}, "sites": [["Ca", "3a", 0, 0, 0], ["Zr", "6c", 0, 0, 0.139], ["Ni", "3b", 0, 0, 0.5], ["Ni", "6c", 0, 0, 0.3335], ["Ni", "18h", 0.1641, 0.8359, 0.2485]], "relaxed_in": "r²SCAN", "starting_structure": "a calculated one from the Alexandria database"}, "ground_state": {"method": "r²SCAN", "program": "our DFT code", "energy_above_hull_meV_per_atom": 48, "magnetic_order": "ferromagnetic", "kind_of_order_is_decided_in_this_method": false}, "notes_on_the_results": {"notes": ["The gradient at Ni1, Ni2 and Ni3 is less sure than the known error says. In our repeats of gradients over 0.3 × 10²¹ V/m² that passed our other checks, our DFT code's and VASP's sizes differed by over a quarter at 17 of 48 sites of Ni and 12 of 44 of Ir, against 4% of all others.", "At Zr, Ni1, Ni2 and Ni3, a coarser mesh of k-points may change the gradient by up to a quarter, or by 0.04 × 10²¹ V/m² where it is small.", "The remaining notes are on the crystal's structure and ground state.", "The magnetic order is undecided, since the lowest states are too close to rank with confidence. DFT often gives a metal weak moments that the real one lacks, so this one's may not be real."]}, "run_times": {"this_property": ["Our DFT code, r²SCAN single point with electric field gradients, 2 runs (12 atoms, spin-polarised): 45 s (500 k-points) and 1.7 min (1,323 k-points) on 16 vCPUs (Intel Xeon)."]}}